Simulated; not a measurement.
{"formula": "Rh2As", "space_group": "Fm-3m", "property": "thermal expansion", "method": {"name": "the quasi-harmonic approximation to first order (Grüneisen's relation), by finite displacements in r²SCAN", "program": "The DFT code for the forces and stresses, with our own scripts for the phonons and their sums", "known_error": "In our test of r²SCAN on 24 metals, mostly elements, the mean coefficient near 300 K was typically 10% from the measured one, and nine in ten were within 27%."}, "notes": ["The phonons are frozen waves at 2 special wavevectors, in supercells of up to 12 atoms, with the crystal pulled and pushed by up to 0.8%.", "The modes and the stiffness are kept as at 0 K, so above 300 K a real crystal's coefficient usually rises further than these do.", "The full quasi-harmonic approximation, which lets the crystal soften as it swells and here, as a simplification, takes each frequency as a straight line in the strain, is no surer than the first order.", "In our test, a finer set of wavevectors typically moved the Grüneisen parameter of a group of modes by under 0.1, but by up to 0.4, and its mean frequency by up to 6%.", "The listed modes are at the volume of 0 K, and their Grüneisen parameters are for pressure from all sides. A single mode's is less sure than a group's, above all at a low frequency.", "Left out are defects, melting and other changes of phase, and any anharmonicity beyond the modes' shift with strain.", "A mean coefficient is over the directions, and at one temperature unless a range is named. The bulk moduli are Reuss's bound. Those at 0 and 300 K are the static lattice's at those temperatures' volumes, so they have only the softening that comes from swelling. The modes are grouped by frequency, and their Grüneisen parameters are weighted by heat capacity. Those, the thermal pressures and any compliances are at the volume of 0 K with zero-point motion, and the mean coefficient is the thermal pressure over three times the modulus there.", "Wavevectors q are in the reciprocal axes of the conventional cell."], "values": {"mean_linear_expansion_at_300_K_1e-6_per_K": 8.3, "mean_linear_expansion_by_temperature_1e-6_per_K": {"100 K": 5.0, "200 K": 7.6, "300 K": 8.3, "400 K": 8.6, "500 K": 8.8, "700 K": 8.9, "1000 K": 9.1, "1300 K": 9.2}, "mean_linear_expansion_from_300_to_1000_K_1e-6_per_K": 8.9, "fully_quasi_harmonic_expansion_at_300_K_1e-6_per_K": 8.7, "electrons_part_of_expansion_1e-6_per_K": 0.1, "mean_gruneisen_parameter_at_300_K": 2.03, "mean_frequency_by_third_of_the_modes_cm-1": {"lowest": 115, "middle": 178, "highest": 254}, "gruneisen_parameter_by_third_of_the_modes": {"lowest": 1.7, "middle": 2.0, "highest": 2.4}, "part_of_mean_expansion_by_third_of_the_modes_1e-6_per_K": {"lowest": 2.4, "middle": 2.8, "highest": 3.1}, "thermal_pressure_at_300_K_MPa_per_K": 5.1, "zero_point_swelling_percent_of_volume": 0.36, "volume_at_300_K_Å3_per_atom": 15.5, "density_at_300_K_g_per_cm3": 10.03, "static_bulk_modulus_GPa": 209, "bulk_modulus_at_0_K_GPa": 206, "bulk_modulus_at_300_K_GPa": 201, "heat_capacity_at_constant_pressure_at_300_K_J_per_K_mol_atoms": 23.9, "specific_heat_at_300_K_J_per_g_K": 0.255, "electrons_part_of_heat_capacity_J_per_K_mol_atoms": 0.2, "calculated_wavevectors": [{"at": "q = (1/4, 1/4, 1/4)", "percent_of_zone": 25.0, "modes_as_cm-1_and_gruneisen_parameter": [[75, 1.4], [75, 1.4], [122, 2.3], [185, 1.9], [195, 2.19], [195, 2.19], [246, 2.4], [246, 2.4], [263, 2.21]]}, {"at": "q = (3/4, 1/4, 1/4)", "percent_of_zone": 75.0, "modes_as_cm-1_and_gruneisen_parameter": [[114, 1.5], [120, 1.5], [136, 2.2], [154, 2.1], [163, 1.8], [205, 2.1], [250, 2.4], [256, 2.53], [258, 2.25]]}]}, "structure": {"cell": {"a": 5.692}, "sites": [["Rh", "8c", 0.25, 0.25, 0.25], ["As", "4a", 0, 0, 0]], "relaxed_in": "r²SCAN", "starting_structure": "a calculated one from the Materials Project"}, "ground_state": {"method": "r²SCAN", "program": "dft", "energy_above_hull_meV_per_atom": 0, "magnetic_order": "none"}, "notes_on_the_results": {"notes": ["The wavevectors were chosen by the learned potentials PET-OMAD and PET-MAD, which give 9.0 and 10.2 × 10⁻⁶/K for the mean coefficient at 300 K, on structures that the potentials relaxed and DFT didn't. In our tests such a set typically missed a denser one's mean coefficient by 1%, and one time in ten by 4%.", "No mode at these wavevectors has a negative Grüneisen parameter.", "In DFT the crystal has no imaginary mode at the wavevectors that were calculated for these numbers, near the volume that zero-point motion gives it. The electrons are smeared by 0.25 eV, which can hide an instability that comes from states near the Fermi level. The crystal is stable throughout the zone in the learned potentials PET-OMAD, PET-MAD and PET-OMat, on structures that the potentials relaxed and DFT didn't.", "A separate calculation of its harmonic spectrum, by frozen waves, found no imaginary mode at its own wavevectors."]}, "run_times": {"this_property": ["The learned potential PET-OMAD, relaxation, and quasi-harmonic phonons in supercells (3-atom unit cell): 31 s on 4 vCPUs (AMD EPYC).", "The learned potential PET-MAD, relaxation, and quasi-harmonic phonons in supercells (3-atom unit cell): 43 s on 4 vCPUs (AMD EPYC).", "The learned potential PET-OMat, relaxation, and quasi-harmonic phonons in supercells (3-atom unit cell): 29 s on 4 vCPUs (AMD EPYC).", "r²SCAN single point, 12 runs: from 4 s (3 atoms, 14×14×14 k-mesh) to 44 s (12 atoms, 128 k-points) on 4 vCPUs (AMD EPYC), summing to 4.5 min.", "r²SCAN single point, 4 runs (12 atoms, 160 k-points): 14 to 16 s each on 16 vCPUs (AMD EPYC), summing to 61 s.", "Together these used 41 vCPU-minutes."]}}